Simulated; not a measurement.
{"formula": "Mg(ClO2)2·6H2O", "space_group": "P4_2/nmc", "property": "electric field gradients and quadrupole couplings", "method": {"name": "r²SCAN+rVV10", "program": "dft", "known_error": "In our tests on 74 crystals, 83 quadrupole couplings of various elements lay typically 10% from the measured ones, and within 25% four times in five, though small ones can be far off."}, "notes": ["The gradients are for atoms at rest. Vzz is the tensor's principal value of largest size. A coupling is the size of eQVzz/h, for the isotope's tabulated quadrupole moment Q (Stone, IAEA, INDC(NDS)-0833, 2021). A site's number counts its element's sites in the structure's order.", "Our tests had no ²H. Where water or a CH₃, NH₃ or NH₄ group turns, a measured coupling is an average, and can be far smaller.", "The remaining notes are on the crystal's structure and ground state.", "In a crystal of molecules, the gap in r²SCAN+rVV10 was typically 35 to 45% narrower than by G₀W₀ in our tests."], "structure": {"origin_choice": 2, "cell": {"a": 7.392, "c": 9.668}, "sites": [["Mg", "2a", 0.75, 0.25, 0.75], ["H", "8g", 0.25, 0.6408, 0.5163], ["H", "16h", 0.0563, 0.0559, 0.1934], ["Cl", "4d", 0.25, 0.25, -0.0007], ["O", "4c", 0.75, 0.25, 0.5398], ["O", "8f", 0.0542, 0.9458, 0.25], ["O", "8g", 0.25, 0.0774, 0.5956]], "relaxed_in": "r²SCAN+rVV10", "starting_structure": "a calculated one from the Materials Project"}, "values": {"sites": {"Mg": {"Vzz_1e21_V_per_m2": -0.099, "asymmetry": 0.0, "isotope": "25Mg", "quadrupole_coupling_size_MHz": 0.476, "highest_NQR_line_MHz": 0.143}, "H1": {"Vzz_1e21_V_per_m2": 3.7, "asymmetry": 0.14, "isotope": "2H", "quadrupole_coupling_size_MHz": 0.255, "highest_NQR_line_MHz": 0.2}, "H2": {"Vzz_1e21_V_per_m2": 3.34, "asymmetry": 0.16, "isotope": "2H", "quadrupole_coupling_size_MHz": 0.231, "highest_NQR_line_MHz": 0.183}, "Cl": {"Vzz_1e21_V_per_m2": -54.3, "asymmetry": 0.46, "Vzz_axis": "at right angles to c", "isotope": "35Cl", "quadrupole_coupling_size_MHz": 107, "highest_NQR_line_MHz": 55.4}, "O1": {"Vzz_1e21_V_per_m2": -14.4, "asymmetry": 0.79, "isotope": "17O", "quadrupole_coupling_size_MHz": 8.89, "highest_NQR_line_MHz": 2.43}, "O2": {"Vzz_1e21_V_per_m2": -13.9, "asymmetry": 0.76, "isotope": "17O", "quadrupole_coupling_size_MHz": 8.58, "highest_NQR_line_MHz": 2.36}, "O3": {"Vzz_1e21_V_per_m2": 24.3, "asymmetry": 0.34, "isotope": "17O", "quadrupole_coupling_size_MHz": 15.0, "highest_NQR_line_MHz": 4.41}}}, "ground_state": {"method": "r²SCAN+rVV10", "program": "dft", "energy_above_hull_meV_per_atom": 91, "magnetic_order": "none"}, "notes_on_the_results": {"notes": ["By Löwdin's projections, Cl's p orbital along the axis of Vzz holds 1.99 electrons, and the two across it 1.08 each on average. These counts move charge from anions to cations, so they compare only between sites with like neighbours, and to about 0.03 electron. In our tests such counts followed large changes of a gradient, but not always those of about 10%."]}, "run_times": {"this_property": ["r²SCAN+rVV10 single point with electric field gradients (50 atoms, 72 k-points): 11 s on 16 vCPUs (AMD EPYC).", "r²SCAN+rVV10 single point (50 atoms, 72 k-points): 13 s on 16 vCPUs (AMD EPYC).", "Together these used 6.4 vCPU-minutes."]}}